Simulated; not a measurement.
{"material": "amorphous B₅₆Zn₂₁Si₁₅K₈ oxide", "family": "silicate glasses and oxynitrides", "design": {"base": "B", "second": "Si", "second_percent": 15, "third": "Zn", "third_percent": 21, "fourth": "K", "fourth_percent": 8, "nitrogen": 0}, "nominal_atomic_percent": {"B": 23.43, "K": 3.35, "O": 58.16, "Si": 6.28, "Zn": 8.79}, "method": "One cell of this glass, which learned potentials quenched from the melt and DFT then relaxed. One cell's values scatter about the glass's. Springs kept the hot anions from pairing. So fast a quench leaves more disorder than a real glass has, and the composition may really crystallise or unmix. VASP then calculated the cells in r²SCAN+rVV10 at one k-point, without spin. A cell counts as relaxed if no force is over 0.15 eV/Å. A learned potential proposes how the ions follow a strain or a field, and directions in which it slides are pinned. That can leave one cell's modulus a fifth too high. The moduli are Voigt's averages, an upper bound. Neighbours are counted within 1.32 times the cation's usual distance to its three nearest anions, and their means are over the cations. The mean bond length averages each kind of bond's median. The formation energy is from the elements' crystals and molecules, whose runs had their own cutoff and k-meshes, with no correction. The electrons' responses are plain r²SCAN's. The spectrum is of independent electrons on a finer mesh, with the empty bands raised by HSE06's shift. Tauc's line is fitted where α is 30,000 to 200,000 per cm, and no gap is given where it ends well below the cells' lowest transitions. The index is at 633 nm, from ε∞ in a finite field, with that spectrum's dispersion.", "check_against_measurements": {"summary": "Against measurements on dense films and bulk glasses of oxides and oxynitrides, this method's mean error, and its root-mean-square error in a change, were: density 1% low and 5% (45 cases); Young's modulus 18% low and 21% (29 cases); index 1% high and 3% (34 cases); dielectric constant κ 3% low and 37% (76 cases); Tauc gap 13% low and 23% (31 cases, and 1 with no value). Over amorphous materials of all sorts, they were 1% high and 2% for 50 bond lengths, and 1% high and 13% for 53 coordination numbers. No formation energy or thermal conductivity was compared.", "properties": {"density": {"bar": "met", "least_change_taken_as_resolved": "12%"}, "Young's modulus": {"bar": "missed, with an error in a change of 21% (23% among films), against a bar of 11% and 64% for predicting no change", "least_change_taken_as_resolved": "26%"}, "refractive index": {"bar": "missed, with an error in a change of 4.1% among films, against a bar of 3.5% and 19% for predicting no change", "least_change_taken_as_resolved": "7%"}, "dielectric constant κ": {"bar": "missed, with an error in a change of 37% (45% among films), against a bar of 15% and 90% for predicting no change", "least_change_taken_as_resolved": "57%"}, "Tauc gap": {"bar": "missed, with an error in a change of 23%, against a bar of 9% and 39% for predicting no change", "least_change_taken_as_resolved": "26%"}, "mean bond length": {"bar": "missed, with an error in a change of 2.7% among films, against a bar of 2% and 22% for predicting no change", "least_change_taken_as_resolved": "4%"}, "mean coordination number": {"bar": "missed, with an error in a change of 13% (15% among films), against a bar of 10% and 69% for predicting no change", "least_change_taken_as_resolved": "17%"}}}, "atoms_in_the_cell": {"B": 23, "K": 3, "O": 57, "Si": 6, "Zn": 9}, "density_g_per_cm3": 2.676, "youngs_modulus_gpa": 37.818, "mean_coordination": 3.683, "mean_bond_length_angstrom": 1.772, "formation_energy_ev_per_atom": -2.42, "bulk_modulus_gpa": 28.387, "shear_modulus_gpa": 14.796, "failures": [], "structure_from_the_learned_potential": {"cubic_cell_side_angstrom": 10.852, "positions_angstrom": {"B": [[8.759, 4.966, 5.854], [4.7, 6.458, 1.939], [7.957, 5.783, 1.603], [9.394, 0.976, 4.395], [7.902, 2.746, 5.412], [1.98, 7.499, 6.499], [9.431, 5.336, 3.639], [0.668, 10.746, 7.09], [3.025, 0.968, 0.206], [0.729, 0.821, 4.691], [9.727, 0.289, 0.249], [8.336, 3.958, 10.714], [2.386, 3.253, 10.663], [1.362, 7.868, 0.553], [1.006, 4.411, 3.75], [4.419, 3.494, 7.287], [5.465, 2.211, 5.566], [9.184, 7.06, 7.126], [7.239, 0.479, 7.892], [1.145, 10.292, 0.856], [2.849, 9.669, 6.923], [5.37, 1.563, 3.172], [6.722, 7.771, 2.449]], "K": [[7.601, 8.963, 10.089], [5.582, 9.151, 5.222], [0.509, 8.172, 3.882]], "O": [[5.194, 1.344, 4.54], [9.197, 5.538, 2.342], [3.896, 0.804, 10.076], [8.972, 5.689, 6.975], [6.292, 0.61, 8.88], [10.428, 10.168, 7.657], [0.263, 0.316, 0.306], [2.466, 10.753, 0.941], [3.659, 6.405, 9.201], [10.6, 2.458, 8.329], [3.657, 5.701, 2.427], [4.565, 2.307, 6.583], [7.613, 7.184, 1.571], [1.413, 6.71, 1.455], [1.327, 7.436, 7.673], [2.404, 8.7, 5.972], [8.487, 5.521, 4.614], [0.293, 4.951, 9.405], [5.107, 8.67, 9.872], [1.343, 4.295, 2.432], [8.61, 3.544, 9.455], [6.217, 2.555, 2.764], [2.593, 4.575, 0.228], [4.129, 9.736, 7.204], [2.036, 3.045, 9.369], [4.847, 3.596, 8.559], [0.449, 7.556, 10.269], [2.637, 2.23, 0.652], [7.001, 8.914, 3.082], [2.687, 8.173, 0.021], [5.436, 3.458, 0.291], [8.821, 3.601, 5.935], [9.16, 0.984, 10.06], [1.256, 4.245, 7.124], [0.856, 9.043, 1.295], [8.182, 1.511, 7.739], [1.971, 4.04, 4.651], [8.243, 1.639, 4.692], [3.792, 4.534, 6.633], [7.305, 10.236, 7.12], [10.698, 4.999, 4.152], [9.36, 7.893, 6.097], [5.461, 7.221, 2.751], [2.187, 6.382, 5.718], [8.373, 5.325, 0.133], [9.316, 10.437, 4.41], [1.916, 10.45, 7.574], [9.246, 7.466, 8.467], [8.943, 10.428, 1.052], [0.492, 0.747, 6.043], [7.949, 3.05, 0.806], [4.817, 6.548, 0.549], [1.693, 0.135, 4.078], [4.669, 0.816, 2.312], [6.578, 3.004, 5.643], [6.813, 4.999, 2.01], [10.582, 1.564, 4.036]], "Si": [[9.135, 2.094, 8.897], [2.313, 4.791, 6.045], [6.531, 3.5, 1.503], [4.061, 7.574, 10.294], [0.768, 3.679, 8.542], [2.256, 5.362, 1.65]], "Zn": [[3.012, 0.417, 2.908], [4.573, 4.867, 10.032], [4.702, 10.261, 8.913], [9.735, 6.204, 9.866], [8.518, 9.888, 2.743], [1.721, 6.311, 9.209], [5.382, 2.089, 9.707], [0.055, 8.614, 8.652], [8.948, 9.741, 6.307]]}}, "structure_relaxed_by_dft": {"cubic_cell_side_angstrom": 10.808, "positions_angstrom": {"B": [[8.641, 4.979, 5.868], [4.675, 6.416, 1.965], [7.913, 5.779, 1.588], [9.354, 1.064, 4.496], [7.749, 2.753, 5.414], [1.964, 7.447, 6.406], [9.35, 5.302, 3.64], [0.921, 10.676, 7.045], [3.013, 0.985, 0.157], [0.803, 0.832, 4.622], [9.604, 0.405, 0.356], [8.305, 3.956, 10.648], [2.383, 3.28, 10.587], [1.359, 7.878, 0.548], [0.949, 4.344, 3.708], [4.341, 3.506, 7.245], [5.288, 2.201, 5.52], [9.131, 7.077, 7.11], [7.237, 0.427, 7.869], [1.09, 10.325, 0.888], [2.987, 9.532, 6.904], [5.316, 1.521, 3.112], [6.707, 7.719, 2.525]], "K": [[7.61, 9.031, 10.106], [5.952, 8.238, 5.652], [0.451, 8.199, 3.83]], "O": [[4.994, 1.391, 4.465], [9.14, 5.524, 2.339], [3.886, 0.825, 9.977], [8.841, 5.713, 6.991], [6.277, 0.616, 8.831], [10.539, 10.201, 7.511], [0.178, 0.443, 0.483], [2.431, 10.729, 0.866], [3.671, 6.422, 9.156], [10.556, 2.435, 8.269], [3.618, 5.661, 2.433], [4.394, 2.302, 6.549], [7.561, 7.181, 1.569], [1.382, 6.717, 1.458], [1.323, 7.366, 7.586], [2.457, 8.642, 5.918], [8.406, 5.53, 4.614], [0.267, 4.939, 9.354], [5.131, 8.649, 9.855], [1.274, 4.284, 2.382], [8.545, 3.518, 9.385], [6.168, 2.52, 2.722], [2.574, 4.602, 0.202], [4.281, 9.589, 7.115], [2.042, 3.076, 9.283], [4.854, 3.627, 8.484], [0.484, 7.554, 10.19], [2.652, 2.256, 0.611], [7.038, 8.782, 3.275], [2.703, 8.167, 0.064], [5.437, 3.455, 0.254], [8.639, 3.621, 5.973], [9.107, 0.956, 9.995], [1.196, 4.243, 7.048], [0.798, 9.049, 1.251], [8.163, 1.471, 7.657], [1.938, 3.967, 4.588], [8.141, 1.675, 4.672], [3.728, 4.562, 6.591], [7.355, 10.081, 7.198], [10.591, 4.891, 4.154], [9.305, 7.876, 6.048], [5.44, 7.163, 2.799], [2.109, 6.343, 5.588], [8.335, 5.327, 0.111], [9.343, 10.48, 4.468], [2.07, 10.238, 7.689], [9.231, 7.515, 8.434], [8.761, 10.606, 1.189], [1.075, 0.657, 5.953], [7.949, 3.052, 0.809], [4.801, 6.525, 0.576], [1.453, 0.168, 3.651], [4.711, 0.694, 2.247], [6.418, 2.975, 5.632], [6.773, 4.98, 1.993], [10.541, 1.707, 4.333]], "Si": [[9.089, 2.071, 8.832], [2.254, 4.762, 5.96], [6.511, 3.475, 1.483], [4.069, 7.57, 10.28], [0.745, 3.677, 8.477], [2.214, 5.357, 1.639]], "Zn": [[3.063, 0.268, 2.869], [4.595, 4.881, 9.97], [4.693, 10.215, 8.862], [9.714, 6.241, 9.843], [8.4, 9.94, 2.851], [1.733, 6.278, 9.154], [5.374, 2.102, 9.615], [0.121, 8.624, 8.558], [8.996, 9.747, 6.303]]}}, "run_times": ["melt and quench on the learned potential PET-MAD-S 1.6 (with VASP's single points, to correct its pressure), 6 runs (98 to 102 atoms): 7,270 to 8,060 s each on 4 vCPUs (AMD EPYC).", "r²SCAN+rVV10 relaxation in VASP, 6 runs (98 to 102 atoms): 639 to 3,858 s each on 16 vCPUs (AMD EPYC, Intel Xeon).", "r²SCAN response to a field in VASP, 4 runs (98 to 102 atoms): 689 to 2,084 s each on 16 vCPUs (AMD EPYC, Intel Xeon).", "r²SCAN+rVV10 force constants in VASP, 4 runs (98 to 102 atoms): 929 to 1,982 s each on 16 vCPUs (AMD EPYC, Intel Xeon).", "r²SCAN+rVV10 elastic constants in VASP, 6 runs (98 to 102 atoms): 1,375 to 2,979 s each on 16 vCPUs (AMD EPYC, Intel Xeon).", "HSE06 levels in VASP, 4 runs (98 to 102 atoms): 129 to 182 s each on 16 vCPUs (AMD EPYC, Intel Xeon).", "r²SCAN optical spectrum in VASP, 4 runs (98 to 102 atoms): 469 to 864 s each on 16 vCPUs (AMD EPYC, Intel Xeon)."]}